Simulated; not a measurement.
{"formula": "AlTi4N3", "space_group": "P6_3/mmc", "property": "relaxed structure and ground state", "method": {"name": "LAK", "program": "VASP 6.6.1", "in_general": "The crystal is relaxed with density functional theory in VASP, a plane-wave PAW code, using LAK, a meta-GGA functional, with spin. DFT starts from a learned potential's guess (PET-MAD or PET-OMat) where that lies near the starting structure, and from the starting structure too where the guess goes far. A few collinear magnetic orders are tried wherever a moment survives, and the relaxation keeps the starting symmetry unless such an order lowers it. All this is at 0 K, for perfectly ordered crystals, without zero-point energy, spin–orbit coupling, a Hubbard U or long-range dispersion forces. VASP gives the energies, forces and stresses, and our own optimiser moves the atoms and the cell, with the stress corrected for the finite cutoff."}, "values": {"volume_Å3_per_atom": 11.47, "density_g_per_cm3": 4.71, "formation_energy_eV_per_atom": -1.524, "band_gap_eV": 0.0, "magnetic_order": "none"}, "structure": {"cell": {"a": 2.999, "c": 23.572}, "sites": [["Al", "2c", "1/3", "2/3", 0.25], ["Ti", "4e", 0, 0, 0.1548], ["Ti", "4f", "1/3", "2/3", 0.054], ["N", "2a", 0, 0, 0], ["N", "4f", "1/3", "2/3", 0.605]], "relaxed_in": "LAK", "starting_structure": "a measured one from the Crystallography Open Database", "before_relaxation": {"space_group": "P6_3/mmc", "cell": {"a": 2.991, "c": 23.396}, "sites": [["Al", "2c", "1/3", "2/3", 0.25], ["Ti", "4e", 0, 0, 0.1547], ["Ti", "4f", "1/3", "2/3", 0.0542], ["N", "2a", 0, 0, 0], ["N", "4f", "1/3", "2/3", 0.605]]}}, "measured": ["Measured at an unlisted temperature: a = 2.991 Å and c = 23.396 Å (Rawn et al., Materials Research Bulletin 35, 1785, 2000; COD 1526338). The relaxed volume is 1.3% larger. In the measured cell, the relaxed fractional coordinates put every atom within 0.01 Å of its measured place."], "notes_on_the_results": {"notes": ["Relaxed AlTi₄N₃: space group P6_3/mmc, 16 atoms in the primitive cell, 11.47 Å³ per atom, 4.71 g/cm³", "Neighbours: Al has 6 Ti at 2.83 Å and 6 Al at 3.00 Å [anticuboctahedron]. Ti1 has 3 N at 2.09 Å, 3 Al at 2.83 Å and 9 Ti (3 at 2.94 and 6 at 3.00 Å). Ti2 has 6 N (3 at 2.11 and 3 at 2.15 Å) and 12 Ti (3 at 2.94, 6 at 3.00 and 3 at 3.08 Å) [TiN₆ octahedron]. N1 has 6 Ti at 2.15 Å. N2 has 6 Ti (3 at 2.09 and 3 at 2.11 Å).", "Formation energy: −1.524 eV per atom, from fcc Al (space group Fm-3m), ω-Ti (space group P6/mmm, ferrimagnetic in LAK, unlike the real metal; LAK puts this form 16 meV per atom lower than hcp Ti) and N₂ molecules.", "Magnetism: no moments. No lower state came from starting with parallel spins.", "Band gap (LAK): none, as the valence and conduction bands overlap, by at least 0.34 eV. The density of states at the Fermi level, averaged over about 0.1 eV, is 0.15 per eV per atom."]}, "run_times": {"this_calculation": ["VASP, LAK single point, 4 runs (16 atoms): from 4.5 min (36 k-points, spin-polarised, light settings) to 15 min (242 k-points, spin-polarised, light settings) on 4 vCPUs (AMD EPYC), summing to 40 min.", "The learned potential PET-OMat, finite-difference Hessian to precondition DFT's relaxation, 2 runs (16 atoms): 10 to 15 s each on 4 vCPUs.", "VASP, LAK relaxation, 2 runs (16 atoms): 8.9 min (200 k-points, 4 steps) and 10 min (338 k-points, 3 steps) on 16 vCPUs (Intel Xeon).", "VASP, LAK single point with band energies (16 atoms, 338 k-points, bands at 378 k-points): 29 min on 16 vCPUs (Intel Xeon).", "Together these used 16 vCPU-hours."]}}